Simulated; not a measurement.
{"formula": "YPdIn", "space_group": "P-62m", "property": "plasma frequency and Fermi velocity", "method": {"name": "r²SCAN", "program": "The DFT code and BoltzTraP2 26.3.1", "known_error": "In our tests on 28 metals, its plasma frequencies missed the measured ones by 13% in the median and were mostly too high, most of all in the magnets Fe and FeSn, at 1.7 and 2.6 times the measured."}, "notes": ["BoltzTraP2 interpolated the bands from 247 irreducible k-points. The sums over the Fermi surface are at 300 K, without spin–orbit coupling. The plasma frequency is Drude's, unscreened. All electrons are taken to have one mean free path λ, which isn't calculated. Correlations that make electrons heavier are left out."], "caution": "The crystal's structure or ground state is in some doubt; see the notes after the results.", "structure": {"cell": {"a": 7.698, "c": 3.816}, "sites": [["Y", "3f", 0.4078, 0, 0], ["Pd", "1a", 0, 0, 0], ["Pd", "2d", "1/3", "2/3", 0.5], ["In", "3g", 0.7409, 0, 0.5]], "relaxed_in": "r²SCAN", "starting_structure": "a calculated one from the Materials Project"}, "values": {"plasma_frequency_eV": 3.67, "rms_fermi_velocity_1e5_m_per_s": 3.66, "resistivity_times_mean_free_path_1e-16_ohm_m2": 16.5, "lowest_plasma_frequency_eV": 2.81, "highest_plasma_frequency_eV": 4.96, "resistivity_times_mean_free_path_along_best_axis_1e-16_ohm_m2": 9.63, "resistivity_times_mean_free_path_along_worst_axis_1e-16_ohm_m2": 25.5}, "ground_state": {"method": "r²SCAN", "program": "dft", "energy_above_hull_meV_per_atom": 0, "magnetic_order": "none"}, "notes_on_the_results": {"notes": ["The plasma frequency is 2.81 eV in the ab plane and 4.96 along c, with a root mean square of 3.67.", "The resistivity times λ is 25.5 × 10⁻¹⁶ Ω m² in the ab plane and 9.63 along c, with a harmonic mean of 16.5.", "The remaining notes are on the crystal's structure and ground state.", "Learned potentials relaxed some other structures of this formula and put them higher, and DFT didn't calculate them, so one may still be lower."]}, "run_times": {"this_property": ["r²SCAN single point with band energies, 2 runs (9 atoms, 250 k-points): 26 s (bands at 49 k-points) and 40 s (bands at 108 k-points) on 4 vCPUs (AMD EPYC).", "r²SCAN single point with band energies, 3 runs (9 atoms, 250 k-points): from 17 s (bands at 247 k-points) to 23 s (bands at 320 k-points) on 16 vCPUs (AMD EPYC), summing to 63 s.", "BoltzTraP2, band interpolation and Boltzmann transport, 3 runs (9 atoms, 6 bands): from 6 s (108 irreducible k-points) to 7 s (49 irreducible k-points) on 4 vCPUs (AMD EPYC), summing to 19 s.", "Together these used 22 vCPU-minutes."]}}